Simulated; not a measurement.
{"formula": "La2BiO5", "space_group": "C2", "property": "band gap under pressure", "method": {"name": "r²SCAN, from cells of slightly less and more volume with the shape and atoms relaxed, at 0 K", "program": "dft", "known_error": "In our tests of r²SCAN on nine mostly stiff crystals without moments, the gap's dE/d ln V was on average 1.0 eV from the measured one and its dE/dP 7 meV per GPa, though a soft crystal's error per GPa can be many times that."}, "notes": ["The slopes leave out spin–orbit coupling, which can change them.", "The remaining notes are on the crystal's structure and ground state.", "The gap in r²SCAN is typically 20 to 30% too narrow, by our tests."], "structure": {"cell": {"a": 5.684, "b": 17.007, "c": 5.613, "beta": 93.78}, "sites": [["La", "2a", 0, 0, 0], ["La", "2a", 0, 0.3247, 0], ["La", "2a", 0, 0.6618, 0], ["La", "2b", 0, 0.1633, 0.5], ["Bi", "2b", 0, 0.5115, 0.5], ["Bi", "2b", 0, 0.8074, 0.5], ["O", "4c", 0.1604, 0.4259, 0.7336], ["O", "4c", 0.2351, 0.7451, 0.2615], ["O", "4c", 0.2383, 0.585, 0.7373], ["O", "4c", 0.248, 0.5518, 0.2616], ["O", "4c", 0.2495, 0.2531, 0.2448]], "relaxed_in": "r²SCAN", "starting_structure": "a calculated one from the Materials Project"}, "values": {"gap_slope_with_pressure_meV_per_GPa": 22.1, "gap_slope_with_log_volume_eV": -2.02, "least_direct_gap_slope_with_log_volume_eV": -3.08, "hydrostatic_bulk_modulus_GPa": 91.6}, "ground_state": {"method": "r²SCAN", "program": "dft", "energy_above_hull_meV_per_atom": 109, "band_gap_eV": 1.3, "band_gap_with_spin_orbit_eV": 1.32, "magnetic_order": "none"}, "notes_on_the_results": {"notes": ["With 2% less and more volume (steps of 0.02 in ln V), and the shape and atoms relaxed, the pressure changes by +1.92 and −1.74 GPa, which is a bulk modulus of 91.6 GPa. Each 1% of volume changes a by 0.27%, b by 0.47% and c by 0.25%, and the angles too.", "The r²SCAN gap changes by +40 meV when squeezed and by −41 meV when stretched, so dE/d ln V is −2.02 eV and dE/dP is 22.1 meV per GPa.", "The least direct gap changes by +63 meV when squeezed and by −60 meV when stretched, so its dE/d ln V is −3.08 eV and its dE/dP is 33.6 meV per GPa.", "The remaining notes are on the crystal's structure and ground state.", "The crystal's relaxation began in space group P1 with 16 atoms in the primitive cell, and ended within 0.03 Å of the higher symmetry of space group C2."]}, "run_times": {"this_property": ["r²SCAN relaxation in a fixed cell, 9 runs (16 atoms, 150 k-points): from 36 s (1 step) to 2.4 min (6 steps) on 16 vCPUs, summing to 12 min.", "r²SCAN single point with band energies, 3 runs (16 atoms, 36 k-points): from 13 s to 18 s (both of those: bands at 97 k-points) on 16 vCPUs, summing to 48 s.", "Together these used 3.4 vCPU-hours."]}}